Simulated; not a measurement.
{"material": "amorphous SiO₂/largely crystalline HfO₂ with an oxide layer of 75% Ta and 25% Li", "family": "dipole layers between amorphous silica and largely crystalline hafnia", "design": {"dopant": "Li", "codopant": "Ta", "share": 75}, "added_cations_1e14_per_cm2": {"Li": 1.81, "Ta": 5.44}, "method": "Learned potentials made this structure. NEP89 quenched the two films, and PET-MAD relaxed them, and then, with every mass set to 25 u, melted the middle of the stack at 5000 K, held it at 3200 K for 4.5 ps, cooled it to 1400 K in 9 ps and then to 100 K, and relaxed it. r²SCAN at 500 eV (PAW, Γ point, dipole correction) then relaxed it for up to 12 steps, towards 0.12 eV/Å. Atoms tagged 0 stayed where the potentials put them, and those tagged 2 moved as one body. The undoped stacks' and crystalline oxides' values were calculated beforehand in the DFT code, with the same PAW files. A threshold shift is the vacuum step of a blank, which is the same stack with a layer of HfO₂, less this stack's.", "check_against_measurements": "This method missed its check: for six elements, differences between mean shifts were 0.32 V off, where 0.25 was allowed and predicting no change gives 0.44. That supports a large change's direction, and not its size. The other quantities are unchecked. No measured shift was compared for Li.", "limits": "There is no silicon channel, gate metal or fixed charge, and the layer was put at the interface by hand. The potentials have no explicit long-range electrostatics. PET-MAD's energies favour large dipoles more than r²SCAN's do, so it probably exaggerates differences between layers. The slab's free faces can set its gap. The melt's height is fixed by an assumed volume for each oxide, which the added thickness mostly repeats.", "note": "This is one small glass. Its step scatters from glass to glass by 0.6 to 1.2 V, depending on the layer, so only the mean of many is a prediction. A state's shares are as the DFT code divides it among the atoms, and another division would give other shares.", "zero_of_the_shifts": "The blank only adds HfO₂ to HfO₂, which should shift nothing, yet its vacuum step lies 0.26 ± 0.05 V from that of the stack with no layer, for an unknown cause. So the zero of these shifts is unsure by about that much, and those from the blank were mostly more negative than the measured ones.", "threshold_shift_of_all_cells_V": {"mean": -0.517, "standard_error": 0.08, "cells": 126, "mean_from_the_stack_with_no_layer": -0.257}, "r2SCAN": {"vacuum_step_hafnia_less_silica_eV": -0.36, "slab_gap_eV": 4.179, "highest_filled_state_shares": {"Si": 0.0, "O": 0.94, "Hf": 0.05, "Ta": 0.0, "Li": 0.0}, "lowest_empty_state_shares": {"Si": 0.07, "O": 0.4, "Hf": 0.07, "Ta": 0.46, "Li": 0.01}, "threshold_shift_V": -1.168, "largest_force_left_eV_per_angstrom": 0.066, "dopants": {"Li": {"effective_coordination_number": 2.99, "oxygen_bond_angstrom": 1.926, "share_of_its_oxygens_on_Si": 0.17, "share_of_its_oxygens_on_Hf": 0.5}, "Ta": {"effective_coordination_number": 5.11, "oxygen_bond_angstrom": 1.945, "share_of_its_oxygens_on_Si": 0.17, "share_of_its_oxygens_on_Hf": 0.73}}, "Si_O_Si_bridges": 45, "oxygens_on_one_Si": 6, "O_O_bonds": 0}, "structure_from_the_learned_potentials": {"cell_angstrom": [10.5, 10.5, 29.0], "elements": "Si O O O O O O O O O Si O Si O O Si Si Si O O O O Si O O O O O Si O O Si O O O Si Si O O O O O O O O Si O Si O O Si Si Si O Si Si Si Si O O Si O O Si O O O Si O O Si O O O Hf Hf Hf O O Hf Hf O O O O Hf O O O Hf O O Hf O O O Hf O O Hf Hf Hf O Hf O O O O Hf O Hf O O O Hf Hf O O O O Hf O Hf O Hf O O O O Hf O O O O O O O Hf O O O O Hf Hf O O Ta Li Ta O Ta O O O O O Li Ta O O O O O O Ta Ta O O", "tags": "101111111000101100001001001001001111110001001000101111111000110011000111211211111111222211121212121221211221222221112122212122121222112111211222111111111111111111111111", "positions_angstrom": [[6.828, 4.322, 11.382], [1.604, 3.578, 8.538], [8.834, 1.662, 9.622], [1.476, 2.104, 10.949], [7.491, 5.706, 11.982], [8.132, 9.64, 9.674], [7.305, 0.628, 11.598], [6.097, 4.742, 9.994], [5.56, 9.4, 10.43], [5.848, 6.997, 8.9], [1.526, 3.075, 7.005], [8.261, 9.441, 5.273], [8.433, 1.751, 11.19], [1.726, 1.472, 6.939], [9.769, 7.362, 11.913], [0.67, 8.13, 11.58], [8.939, 3.014, 5.92], [4.393, 4.19, 6.947], [9.164, 0.213, 7.396], [5.529, 4.785, 5.888], [4.617, 1.206, 10.529], [5.599, 0.946, 6.102], [9.341, 0.075, 5.779], [0.796, 9.756, 12.077], [7.541, 5.536, 7.458], [2.897, 3.779, 6.341], [5.469, 7.26, 14.377], [0.413, 10.182, 5.517], [8.28, 0.438, 8.717], [1.884, 7.233, 12.169], [4.138, 5.215, 8.179], [7.196, 8.347, 5.906], [1.631, 4.867, 10.965], [7.429, 8.346, 11.806], [0.464, 0.171, 9.736], [0.586, 0.74, 11.241], [1.477, 9.468, 9.332], [5.684, 3.356, 12.033], [1.435, 9.415, 7.757], [3.192, 10.084, 5.869], [8.231, 4.339, 5.216], [9.794, 1.372, 12.003], [5.116, 2.912, 7.642], [6.744, 0.899, 8.432], [8.326, 6.8, 9.73], [7.1, 5.345, 5.898], [7.702, 2.66, 6.943], [7.386, 6.855, 8.402], [2.915, 9.773, 10.026], [7.171, 6.848, 5.218], [1.982, 3.473, 10.161], [4.941, 5.779, 9.463], [2.118, 5.603, 16.389], [8.088, 3.298, 11.418], [4.422, 10.299, 9.724], [8.264, 7.019, 11.353], [7.072, 9.641, 10.922], [1.708, 10.411, 6.501], [7.702, 8.119, 7.435], [9.097, 1.572, 5.128], [4.403, 2.501, 11.501], [3.662, 2.143, 12.918], [4.488, 10.1, 8.098], [6.295, 1.896, 7.24], [0.871, 8.12, 9.965], [1.183, 3.358, 13.868], [5.653, 8.899, 5.923], [4.717, 10.113, 6.489], [10.487, 3.394, 6.43], [3.584, 3.447, 10.457], [2.716, 5.914, 11.663], [3.877, 6.294, 10.567], [4.622, 5.9, 23.872], [0.454, 4.295, 18.533], [7.188, 4.134, 16.067], [6.06, 9.403, 22.345], [10.274, 2.392, 18.522], [3.808, 3.486, 18.778], [2.86, 4.345, 15.596], [7.642, 0.663, 19.741], [4.758, 5.484, 18.624], [0.942, 0.689, 18.312], [6.296, 2.324, 20.136], [4.763, 9.053, 16.785], [2.18, 5.902, 23.821], [0.81, 2.402, 22.34], [9.872, 9.402, 23.872], [4.946, 0.653, 22.054], [4.34, 7.546, 18.774], [5.056, 2.127, 17.763], [8.877, 2.399, 20.016], [10.194, 7.652, 22.057], [6.237, 7.863, 16.21], [4.947, 7.651, 22.059], [4.161, 2.101, 16.003], [10.196, 4.153, 22.056], [10.454, 9.351, 18.265], [2.18, 2.402, 23.813], [2.64, 5.664, 17.934], [8.726, 4.15, 23.449], [6.063, 2.402, 22.35], [7.526, 3.997, 19.678], [9.872, 5.901, 23.872], [7.919, 7.622, 19.722], [2.855, 6.789, 15.533], [4.946, 4.151, 22.058], [2.221, 0.65, 21.858], [8.644, 3.84, 17.818], [0.811, 5.903, 22.346], [2.18, 9.406, 23.819], [3.474, 4.149, 23.446], [7.431, 2.404, 23.828], [7.474, 4.147, 21.865], [1.683, 8.367, 18.008], [2.128, 4.383, 19.728], [2.481, 7.547, 19.749], [7.473, 0.657, 21.865], [1.298, 2.406, 20.14], [7.473, 7.652, 21.864], [4.621, 9.401, 23.869], [3.474, 0.65, 23.444], [8.835, 0.876, 18.011], [6.06, 5.9, 22.348], [7.246, 9.518, 15.601], [3.475, 7.65, 23.447], [7.43, 9.405, 23.819], [5.217, 6.06, 16.649], [2.224, 4.153, 21.86], [1.042, 9.384, 20.238], [8.725, 7.651, 23.448], [9.874, 2.4, 23.869], [10.194, 0.651, 22.054], [8.74, 3.914, 14.743], [8.754, 5.69, 19.59], [4.621, 2.399, 23.872], [3.872, 0.64, 18.517], [3.557, 5.756, 20.245], [2.283, 0.477, 19.789], [7.431, 5.903, 23.82], [8.867, 9.43, 19.746], [6.283, 5.761, 20.062], [2.223, 7.651, 21.863], [0.811, 9.402, 22.344], [8.726, 0.651, 23.448], [9.514, 7.494, 18.239], [6.168, 3.96, 17.98], [2.862, 2.454, 14.626], [2.99, 8.325, 16.628], [5.005, 9.382, 18.731], [5.688, 4.387, 14.746], [4.415, 5.784, 14.682], [8.068, 5.972, 16.555], [6.308, 0.424, 18.163], [0.109, 2.617, 16.468], [1.055, 6.083, 20.261], [9.213, 1.047, 14.615], [0.397, 10.271, 14.903], [10.155, 2.735, 14.733], [7.093, 2.067, 16.219], [6.75, 8.06, 18.181], [6.309, 9.44, 20.243], [1.799, 1.027, 14.864], [9.845, 9.762, 16.388], [3.53, 5.414, 12.991], [8.244, 0.444, 16.171], [9.597, 5.64, 17.72], [3.588, 9.371, 20.114], [0.502, 5.746, 16.378]]}, "structure_after_r2SCAN": {"cell_angstrom": [10.5, 10.5, 29.0], "elements": "Si O O O O O O O O O Si O Si O O Si Si Si O O O O Si O O O O O Si O O Si O O O Si Si O O O O O O O O Si O Si O O Si Si Si O Si Si Si Si O O Si O O Si O O O Si O O Si O O O Hf Hf Hf O O Hf Hf O O O O Hf O O O Hf O O Hf O O O Hf O O Hf Hf Hf O Hf O O O O Hf O Hf O O O Hf Hf O O O O Hf O Hf O Hf O O O O Hf O O O O O O O Hf O O O O Hf Hf O O Ta Li Ta O Ta O O O O O Li Ta O O O O O O Ta Ta O O", "tags": "101111111000101100001001001001001111110001001000101111111000110011000111211211111111222211121212121221211221222221112122212122121222112111211222111111111111111111111111", "positions_angstrom": [[6.784, 4.312, 11.364], [1.604, 3.578, 8.538], [8.865, 1.644, 9.615], [1.46, 2.081, 10.917], [7.448, 5.691, 11.976], [8.121, 9.632, 9.66], [7.314, 0.628, 11.574], [6.053, 4.752, 9.989], [5.546, 9.408, 10.439], [5.848, 6.997, 8.9], [1.526, 3.075, 7.005], [8.261, 9.441, 5.273], [8.411, 1.768, 11.163], [1.726, 1.472, 6.939], [9.742, 7.319, 11.902], [0.627, 8.092, 11.548], [8.939, 3.014, 5.92], [4.393, 4.19, 6.947], [9.164, 0.213, 7.396], [5.529, 4.785, 5.888], [4.596, 1.222, 10.444], [5.599, 0.946, 6.102], [9.341, 0.075, 5.779], [0.703, 9.723, 12.049], [7.541, 5.536, 7.458], [2.897, 3.779, 6.341], [5.217, 6.921, 14.118], [0.413, 10.182, 5.517], [8.28, 0.438, 8.717], [1.853, 7.211, 12.122], [4.138, 5.215, 8.179], [7.196, 8.347, 5.906], [1.524, 4.877, 10.846], [7.42, 8.338, 11.787], [0.444, 0.156, 9.734], [0.571, 0.73, 11.238], [1.459, 9.454, 9.333], [5.657, 3.308, 11.983], [1.435, 9.415, 7.757], [3.192, 10.084, 5.869], [8.231, 4.339, 5.216], [9.797, 1.451, 12.004], [5.116, 2.912, 7.642], [6.744, 0.899, 8.432], [8.318, 6.784, 9.728], [7.1, 5.345, 5.898], [7.702, 2.66, 6.943], [7.386, 6.855, 8.402], [2.899, 9.75, 10.024], [7.171, 6.848, 5.218], [1.943, 3.462, 10.144], [4.914, 5.798, 9.462], [1.792, 5.311, 16.131], [8.056, 3.313, 11.313], [4.405, 10.285, 9.719], [8.233, 6.994, 11.353], [7.065, 9.636, 10.912], [1.708, 10.411, 6.501], [7.702, 8.119, 7.435], [9.097, 1.572, 5.128], [4.361, 2.485, 11.448], [3.574, 2.047, 12.803], [4.488, 10.1, 8.098], [6.295, 1.896, 7.24], [0.832, 8.104, 9.936], [0.972, 3.258, 13.728], [5.653, 8.899, 5.923], [4.717, 10.113, 6.489], [10.487, 3.394, 6.43], [3.539, 3.46, 10.436], [2.624, 5.872, 11.575], [3.815, 6.311, 10.528], [4.218, 5.488, 23.557], [0.139, 3.854, 18.182], [7.01, 3.614, 15.741], [5.657, 8.992, 22.031], [9.912, 1.968, 18.202], [3.453, 3.143, 18.486], [2.626, 4.04, 15.442], [7.29, 0.229, 19.431], [4.415, 5.131, 18.35], [0.582, 0.276, 17.984], [5.894, 1.931, 19.775], [4.341, 8.779, 16.518], [1.776, 5.49, 23.506], [0.406, 1.991, 22.025], [9.469, 8.99, 23.557], [4.542, 0.241, 21.739], [4.001, 7.188, 18.525], [4.726, 1.774, 17.576], [8.497, 1.968, 19.7], [9.791, 7.241, 21.743], [5.822, 7.651, 15.939], [4.543, 7.239, 21.744], [3.747, 1.701, 15.817], [9.792, 3.741, 21.741], [10.07, 8.937, 17.976], [1.776, 1.991, 23.499], [2.284, 5.357, 17.685], [8.323, 3.739, 23.134], [5.66, 1.99, 22.036], [7.169, 3.583, 19.366], [9.469, 5.49, 23.557], [7.541, 7.193, 19.417], [2.524, 6.48, 15.262], [4.542, 3.739, 21.743], [1.818, 0.238, 21.544], [8.321, 3.385, 17.536], [0.408, 5.491, 22.031], [1.776, 8.994, 23.504], [3.07, 3.738, 23.131], [7.027, 1.993, 23.513], [7.07, 3.736, 21.55], [1.324, 7.993, 17.706], [1.772, 3.981, 19.428], [2.105, 7.141, 19.441], [7.07, 0.246, 21.55], [0.916, 1.996, 19.828], [7.069, 7.24, 21.549], [4.217, 8.989, 23.555], [3.07, 0.238, 23.129], [8.504, 0.396, 17.7], [5.657, 5.489, 22.033], [6.919, 9.174, 15.233], [3.071, 7.239, 23.132], [7.027, 8.994, 23.504], [4.846, 5.841, 16.431], [1.82, 3.742, 21.545], [0.641, 8.978, 19.924], [8.322, 7.24, 23.133], [9.471, 1.989, 23.554], [9.791, 0.24, 21.739], [8.461, 3.36, 14.324], [8.386, 5.26, 19.285], [4.218, 1.988, 23.558], [3.512, 0.307, 18.32], [3.194, 5.366, 19.965], [1.876, 0.079, 19.492], [7.027, 5.491, 23.506], [8.482, 9.006, 19.472], [5.93, 5.382, 19.761], [1.82, 7.24, 21.549], [0.407, 8.99, 22.029], [8.323, 0.24, 23.134], [9.158, 7.076, 17.96], [5.831, 3.607, 17.646], [2.586, 2.248, 14.422], [2.57, 8.055, 16.3], [4.598, 9.036, 18.485], [5.392, 4.019, 14.629], [4.178, 5.467, 14.555], [7.835, 5.461, 16.224], [5.924, 0.038, 17.911], [-0.288, 2.167, 16.135], [0.669, 5.674, 19.93], [8.968, 0.574, 14.26], [0.085, 9.904, 14.548], [9.981, 2.288, 14.344], [6.826, 1.601, 15.923], [6.428, 7.707, 17.855], [5.926, 9.021, 19.944], [1.348, 0.878, 14.376], [9.57, 9.304, 16.053], [3.337, 5.159, 12.829], [8.015, 0.021, 15.801], [9.284, 5.224, 17.435], [3.178, 8.984, 19.843], [0.182, 5.382, 16.08]]}, "run_times": ["melt and quench of 2 cells with the learned potential PET-MAD, 64 runs (168 atoms): 2,199 to 11,601 s each on 4 vCPUs (AMD EPYC, Intel Xeon).", "r²SCAN relaxation, 127 runs (168 atoms): 124 to 690 s each on 16 vCPUs (AMD EPYC, Intel Xeon).", "HSE06 single point, 4 runs (168 atoms): 436 to 1,161 s each on 16 vCPUs (AMD EPYC, Intel Xeon)."]}